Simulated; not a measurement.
{"molecule": "Ir(SiH3)(CO)2", "what": "How dicarbonyl(silyl)iridium ionises, takes up an electron and breaks into ions, in the gas", "formula": "C2H3IrO2Si", "ligands": {"SiH3": "silyl", "CO": "carbonyl"}, "about": "Each species is calculated as one molecule in vacuum, in its lowest form found. Molecules are chosen to fill series, and some have never been made.", "series": ["The ions of M(SiH3)(CO)2, in the gas", "The ions of Ir(CO)2X, in the gas", "The ions of Ir(SiH3)(CO)ₙ, in the gas", "Ions by the loss of SiH3 from M(SiH3)(CO)2, in the gas", "Ions by the loss of X from Ir(CO)2X, in the gas", "Ions by the loss of SiH3 from Ir(SiH3)(CO)ₙ, in the gas", "Ions by the loss of CO from M(SiH3)(CO)2, in the gas", "Ions by the loss of CO from Ir(CO)2X, in the gas", "Ions by the loss of CO from Ir(SiH3)(CO)ₙ, in the gas"], "method": {"program": "PySCF 2.15.1, with density fitting. Our own code converges most of its orbitals, by direct minimisation, moves the atoms, and does some of its sums in a faster order.", "structures": "Relaxed in ωB97X-D3(BJ) and def2-TZVP (def2-SVP on C and H past 12 atoms), with core potentials beyond Kr, and with diffuse s and p functions for an anion. Differences of its forces gave the harmonic vibrations. Hirshfeld's charges and spins rest on spherical, spin-restricted Hartree–Fock atoms in their ground configurations, with fractional fillings.", "search": "A neutral's shapes, conformers and spins were searched with the learned potential OrbMol-v2, and then with DFT. Each ion was relaxed in its likely spins, first in def2-SVP, from the neutral's structure, from forms that the potential proposed and, with up to 8 atoms, from stretched and bent ones. It's the lowest form that any start reached, even if its bonds changed. Other isomers weren't searched for, and may lie lower.", "energies": "Differences of single points on those structures, with all electrons and scalar relativity (X2C), in x2c-TZVPPall with diffuse s, p and d functions (on H, x2c-TZVPall with a diffuse s). Each electronic state is the lowest found in ωB97X-D3(BJ), and the other methods start from it. Open shells are unrestricted, and so is a singlet where that was found to lower it. The main method is ωB97M-V, whose VV10 term is added after convergence, and B2GP-PLYP is a double hybrid. Each species has the spin that is lowest in ωB97M-V, unless all three other functionals put another lower. PBE0, and r²SCAN more so, tend to spread a hole or an extra electron too widely, which makes such ions too stable. An anion counts only if it holds its electron, in ωB97M-V and at its own structure, since the energy of one that doesn't depends on the basis.", "CCSD(T)": "On BHandHLYP's determinant of the same state, in x2c-QZVPPall with diffuse s to f functions (on H, x2c-TZVPPall with diffuse s and p). The empty orbitals are cut to the natural ones with fillings over about 10⁻⁴, and MP2 adds the rest. The valence is correlated, with the outer core of groups 1 to 12 and the filled d shell of groups 13 and 14. It isn't extrapolated to a complete basis.", "shared_terms": "Every method's value includes the same spin–orbit shift, from two-component X2C with Boettger's screening, in a split-valence basis, with 30% exact and 70% non-collinear Slater exchange, whose spin part is scaled where a transition metal's spin would otherwise change. In tests that scaling itself lowered a state by up to 0.14 eV (2% of an ionisation energy), and which states had it isn't recorded. The shift can also miss much of a degenerate level's lowering, which matters most in small radicals of heavy metals. Adiabatic values and thresholds are for 0 K, with the same unscaled zero-point energies. Vertical ones have none. An affinity is positive where the anion lies below the neutral.", "neutrals_whose_search_was_refined_in_PBE0-D3(BJ)_in_dft": ["Ir(CO)2", "SiH3", "CO"]}, "checks_against_measurements": ["On 24 measured vertical ionisation energies of transition metals' compounds (d⁰ and d¹⁰ halides and oxides, metallocenes and two carbonyls), ωB97M-V is off by a mean of 0.22 eV (2.3%), which passes the limit of 5% that was set beforehand, as do its trends. It had no case like this one, so this counts as unchecked.", "On 23 measured adiabatic ionisation energies of transition metals' compounds (small oxides, carbonyls, Cp compounds and three monofluorides), ωB97M-V is off by a mean of 0.22 eV (2.9%), which passes the limit of 5% that was set beforehand, as do its trends. It had no case like this one, so this counts as unchecked.", "On 36 measured adiabatic electron affinities of transition metals' compounds (mostly oxides and carbonyls, with only two halides), ωB97M-V is off by a mean of 0.20 eV (9.8%), which passes the limit of 12% that was set beforehand, as do its trends. It had no case like this one, so this counts as unchecked.", "On 14 measured vertical detachment energies (two thirds of them of metal halides' closed-shell anions), ωB97M-V is off by a mean of 0.13 eV (2.7%), but that is too few to judge. It gave no value for 1 more. Its mean signed error is -2.0%, and its largest is 0.22 eV. Its differences between related molecules are 17% off, and 5 of the 5 that are clearly not zero have the right sign. The other methods' mean errors are PBE0-D3(BJ) 11.1% on 14, r²SCAN-D4 15.0% on 14, B2GP-PLYP-D3(BJ) 5.4% on 14, CCSD(T) 1.2% on 14.", "On 16 measured thresholds of dissociative ionisation (of halomethanes, three hydrides and three carbonyls), ωB97M-V is off by a mean of 0.25 eV (2.1%), which passes the limit of 3% that was set beforehand, as do its trends. It had no case like this one, so this counts as unchecked.", "Vertical affinities and the other thresholds have no check of their own."], "check_of_the_search": "120 of these molecules, of up to 25 atoms, were drawn at random and calculated again from other starts, with twice the search. Of 63 main-group ones, 59 kept their ionisation energies and adiabatic affinity within 0.05 eV (about 0.5% of an ionisation energy), and in 1 a value changed by over 0.2 eV or only one search found the ion. Of 57 with a transition metal, 54 kept their ionisation energies and adiabatic affinity within 0.05 eV (about 0.5% of an ionisation energy), and in none a value changed by over 0.2 eV or only one search found the ion.", "check_in_a_second_code": "Psi4 1.11 repeated ωB97M-V's single points for 56 small molecules drawn at random, from its own first guess and with no search for the electronic state. Of 99 adiabatic ionisation energies and affinities, 88 agree within 0.02 eV (about 0.2% of an ionisation energy, or 1% of an affinity), and 9 differ by over 0.1 eV. In 8 of those Psi4's total energies are the higher, as they would be if it stopped in a higher state. The median difference is 0.3 meV. ", "doubts": ["Some of these results are doubtful; see the notes after them."], "ionisation": {"vertical_ionisation_energy": {"eV": {"ωB97M-V": 8.34, "PBE0-D3(BJ)": 8.49, "r²SCAN-D4": 8.59, "B2GP-PLYP-D3(BJ)": 8.7, "CCSD(T)": 8.61}, "agreement": "They agree on its sign, and span 0.36 eV (4% of ωB97M-V's).", "of_which_eV": {"spin–orbit": -0.2}}, "adiabatic_ionisation_energy": {"eV": {"ωB97M-V": 7.79, "PBE0-D3(BJ)": 8.02, "r²SCAN-D4": 8.18, "B2GP-PLYP-D3(BJ)": 8.21, "CCSD(T)": 8.09}, "agreement": "They agree on its sign, and span 0.42 eV (5% of ωB97M-V's).", "of_which_eV": {"zero-point": 0.0, "spin–orbit": -0.16}}, "the_ion's_relaxation_from_the_neutral's_structure_in_ωB97M-V_eV": -0.58, "the_orbital_that_is_emptied_in_ωB97M-V": {"percent_on": {"Ir 5d": 77, "Ir 6s": 14}, "rms_radius_Å": 1.3, "without_that_electron_it_is_a": "doublet"}}, "attachment": {"vertical_electron_affinity": {"eV": {"ωB97M-V": 1.57, "PBE0-D3(BJ)": 1.65, "r²SCAN-D4": 1.71, "B2GP-PLYP-D3(BJ)": 1.56, "CCSD(T)": 1.53}, "agreement": "They agree on its sign, and span 0.18 eV (11% of ωB97M-V's).", "of_which_eV": {"spin–orbit": 0.02}}, "adiabatic_electron_affinity": {"eV": {"ωB97M-V": 1.83, "PBE0-D3(BJ)": 1.95, "r²SCAN-D4": 2.04, "B2GP-PLYP-D3(BJ)": 1.83, "CCSD(T)": 1.82}, "agreement": "They agree on its sign, and span 0.22 eV (12% of ωB97M-V's).", "of_which_eV": {"zero-point": 0.05, "spin–orbit": 0.02}}, "anion's_vertical_detachment_energy": {"eV": {"ωB97M-V": 2.08, "PBE0-D3(BJ)": 2.14, "r²SCAN-D4": 2.18, "B2GP-PLYP-D3(BJ)": 2.03, "CCSD(T)": 2.0}, "agreement": "They agree on its sign, and span 0.18 eV (9% of ωB97M-V's).", "of_which_eV": {"spin–orbit": 0.01}}, "the_ion's_relaxation_from_the_neutral's_structure_in_ωB97M-V_eV": -0.22, "the_extra_electron's_orbital_in_the_relaxed_anion_in_ωB97M-V": {"percent_on": {"C 2p": 33, "Ir 5d": 16, "O 2p": 14, "Si 3p": 14, "Ir 6s": 8, "Si 3s": 5, "beyond the free atoms' filled and partly filled shells": 9}, "rms_radius_Å": 2.3, "without_that_electron_it_is_a": "singlet"}}, "breaking": {"a_threshold_is": "The least energy that an electron has to bring, for two parts at rest in their lowest forms. An ion can appear later than that, since no barrier or rate of breaking is calculated, and attachment happens only at the molecule's resonances, which aren't calculated either. A negative threshold means that the step gives out energy. To break a bond into neutrals or an ion pair, an electron usually has to excite the molecule first, which can take several eV more than the energy given. Only the breaks that are listed were calculated, and another, such as one within a ligand or the loss of H2 or HX, may need less.", "breaks": [{"parts": [{"species": "Ir(CO)2", "name": "dicarbonyliridium", "spins": {"Ir(CO)2": "doublet", "Ir(CO)2⁺": "singlet", "Ir(CO)2⁻": "singlet"}, "in_ωB97M-V_eV": {"adiabatic ionisation energy": 8.48, "adiabatic electron affinity": 1.62}}, {"species": "SiH3", "name": "silyl radical", "spins": {"SiH3": "doublet", "SiH3⁺": "singlet", "SiH3⁻": "singlet"}, "in_ωB97M-V_eV": {"adiabatic ionisation energy": 7.97, "adiabatic electron affinity": 1.45}}], "thresholds": [{"bond dissociation energy at 0 K": "Ir(SiH3)(CO)2 → Ir(CO)2 + SiH3", "eV": {"ωB97M-V": 2.7, "PBE0-D3(BJ)": 2.81, "r²SCAN-D4": 2.86, "B2GP-PLYP-D3(BJ)": 3.02, "CCSD(T)": 2.91}, "agreement": "They agree on its sign, and span 0.32 eV (12% of ωB97M-V's).", "of_which_eV": {"zero-point": -0.13, "spin–orbit": -0.3}}, {"dissociative ionisation": "e⁻ + Ir(SiH3)(CO)2 → Ir(CO)2⁺ + SiH3 + 2 e⁻", "eV": {"ωB97M-V": 11.18, "PBE0-D3(BJ)": 11.26, "r²SCAN-D4": 11.37, "B2GP-PLYP-D3(BJ)": 11.55, "CCSD(T)": 11.35}, "agreement": "They agree on its sign, and span 0.37 eV (3% of ωB97M-V's).", "of_which_eV": {"zero-point": -0.1, "spin–orbit": -0.02}, "dissociation_energy_of_Ir(SiH3)(CO)2⁺_into_these_in_ωB97M-V_eV": 3.39}, {"dissociative ionisation": "e⁻ + Ir(SiH3)(CO)2 → Ir(CO)2 + SiH3⁺ + 2 e⁻", "eV": {"ωB97M-V": 10.67, "PBE0-D3(BJ)": 11.03, "r²SCAN-D4": 11.2, "B2GP-PLYP-D3(BJ)": 11.04, "CCSD(T)": 11.0}, "agreement": "They agree on its sign, and span 0.53 eV (5% of ωB97M-V's).", "of_which_eV": {"zero-point": -0.11, "spin–orbit": -0.3}, "dissociation_energy_of_Ir(SiH3)(CO)2⁺_into_these_in_ωB97M-V_eV": 2.88}, {"dissociative attachment": "e⁻ + Ir(SiH3)(CO)2 → Ir(CO)2⁻ + SiH3", "eV": {"ωB97M-V": 1.08, "PBE0-D3(BJ)": 0.77, "r²SCAN-D4": 0.61, "B2GP-PLYP-D3(BJ)": 0.65, "CCSD(T)": 0.76}, "agreement": "They agree on its sign, and span 0.47 eV (44% of ωB97M-V's).", "of_which_eV": {"zero-point": -0.14, "spin–orbit": -0.01}, "dissociation_energy_of_Ir(SiH3)(CO)2⁻_into_these_in_ωB97M-V_eV": 2.91}, {"dissociative attachment": "e⁻ + Ir(SiH3)(CO)2 → Ir(CO)2 + SiH3⁻", "eV": {"ωB97M-V": 1.25, "PBE0-D3(BJ)": 1.49, "r²SCAN-D4": 1.59, "B2GP-PLYP-D3(BJ)": 1.78, "CCSD(T)": 1.54}, "agreement": "They agree on its sign, and span 0.53 eV (42% of ωB97M-V's).", "of_which_eV": {"zero-point": -0.18, "spin–orbit": -0.3}, "dissociation_energy_of_Ir(SiH3)(CO)2⁻_into_these_in_ωB97M-V_eV": 3.08}, {"ion pair": "e⁻ + Ir(SiH3)(CO)2 → Ir(CO)2⁻ + SiH3⁺ + e⁻", "eV": {"ωB97M-V": 9.05, "PBE0-D3(BJ)": 8.99, "r²SCAN-D4": 8.95, "B2GP-PLYP-D3(BJ)": 8.67, "CCSD(T)": 8.85}, "agreement": "They agree on its sign, and span 0.38 eV (4% of ωB97M-V's).", "of_which_eV": {"zero-point": -0.11, "spin–orbit": -0.01}}]}, {"parts": [{"species": "Ir(SiH3)(CO)", "name": "carbonyl(silyl)iridium", "spins": {"Ir(SiH3)(CO)": "singlet", "Ir(SiH3)(CO)⁺": "doublet", "Ir(SiH3)(CO)⁻": "doublet"}, "in_ωB97M-V_eV": {"adiabatic ionisation energy, to Ir(SiH3)(CO)⁺ (rearranged)": 7.35, "adiabatic electron affinity": 2.19}, "notes": ["Ir(SiH3)(CO)⁺ has 1 new Ir–H contact at a bonding distance (1.74 Å).", "In the search's def2-SVP, the lowest form with the neutral's bonds is a doublet 0.3 eV higher, which may not be a minimum."]}, {"species": "CO", "name": "carbon monoxide", "spins": {"CO": "singlet", "CO⁺": "doublet"}, "in_ωB97M-V_eV": {"adiabatic ionisation energy": 14.21}, "notes": ["No form of CO⁻ was found that holds its electron and lies less than 1 eV above CO, in ωB97X-D3(BJ) and without zero-point energy."]}], "thresholds": [{"bond dissociation energy at 0 K": "Ir(SiH3)(CO)2 → Ir(SiH3)(CO) + CO", "eV": {"ωB97M-V": 1.95, "PBE0-D3(BJ)": 2.18, "r²SCAN-D4": 2.27, "B2GP-PLYP-D3(BJ)": 2.1, "CCSD(T)": 1.92}, "agreement": "They agree on its sign, and span 0.35 eV (18% of ωB97M-V's).", "of_which_eV": {"zero-point": -0.1, "spin–orbit": 0.03}}, {"dissociative ionisation": "e⁻ + Ir(SiH3)(CO)2 → Ir(SiH3)(CO)⁺ (rearranged) + CO + 2 e⁻", "eV": {"ωB97M-V": 9.3, "PBE0-D3(BJ)": 9.8, "r²SCAN-D4": 10.02, "B2GP-PLYP-D3(BJ)": 9.92, "CCSD(T)": 9.67}, "agreement": "They agree on its sign, and span 0.72 eV (8% of ωB97M-V's).", "of_which_eV": {"zero-point": -0.11, "spin–orbit": -0.13}, "dissociation_energy_of_Ir(SiH3)(CO)2⁺_into_these_in_ωB97M-V_eV": 1.51}, {"dissociative ionisation": "e⁻ + Ir(SiH3)(CO)2 → Ir(SiH3)(CO) + CO⁺ + 2 e⁻", "eV": {"ωB97M-V": 16.17, "PBE0-D3(BJ)": 16.15, "r²SCAN-D4": 16.11, "B2GP-PLYP-D3(BJ)": 16.12, "CCSD(T)": 15.91}, "agreement": "They agree on its sign, and span 0.26 eV (2% of ωB97M-V's).", "of_which_eV": {"zero-point": -0.09, "spin–orbit": 0.03}, "dissociation_energy_of_Ir(SiH3)(CO)2⁺_into_these_in_ωB97M-V_eV": 8.38}, {"dissociative attachment": "e⁻ + Ir(SiH3)(CO)2 → Ir(SiH3)(CO)⁻ + CO", "eV": {"ωB97M-V": -0.24, "PBE0-D3(BJ)": 0.13, "r²SCAN-D4": 0.28, "B2GP-PLYP-D3(BJ)": 0.16, "CCSD(T)": -0.1}, "agreement": "They disagree on its sign, and span 0.52 eV (217% of ωB97M-V's).", "of_which_eV": {"zero-point": -0.16, "spin–orbit": -0.31}, "dissociation_energy_of_Ir(SiH3)(CO)2⁻_into_these_in_ωB97M-V_eV": 1.59}, {"ion pair": "e⁻ + Ir(SiH3)(CO)2 → Ir(SiH3)(CO)⁻ + CO⁺ + e⁻", "eV": {"ωB97M-V": 13.98, "PBE0-D3(BJ)": 14.11, "r²SCAN-D4": 14.11, "B2GP-PLYP-D3(BJ)": 14.19, "CCSD(T)": 13.9}, "agreement": "They agree on its sign, and span 0.29 eV (2% of ωB97M-V's).", "of_which_eV": {"zero-point": -0.15, "spin–orbit": -0.31}}]}], "notes": ["In ωB97M-V the lowest dissociative ionisation here is e⁻ + Ir(SiH3)(CO)2 → Ir(SiH3)(CO)⁺ (rearranged) + CO + 2 e⁻, at 9.30 eV. It's the lowest in the other methods too.", "Of the thresholds given, the lowest whose ion keeps its own bonds is e⁻ + Ir(SiH3)(CO)2 → Ir(CO)2 + SiH3⁺ + 2 e⁻, at 10.67 eV.", "In ωB97M-V the lowest dissociative attachment here is e⁻ + Ir(SiH3)(CO)2 → Ir(SiH3)(CO)⁻ + CO, at -0.24 eV. It's the lowest in the other methods too."]}, "structures": [{"species": "Ir(SiH3)(CO)2", "spin": "singlet", "spins_relaxed": ["singlet", "triplet"], "starts_relaxed": {"by the learned potential": 22, "by DFT": 4}, "in_ωB97X-D3(BJ)": {"parts": [{"part": "Ir", "count": 1, "Hirshfeld_charge_e": -0.01}, {"part": "SiH3", "count": 1, "distances_Å": {"Ir–Si": 2.297}, "Hirshfeld_charge_e": -0.01}, {"part": "CO", "count": 2, "distances_Å": {"Ir–C": 1.904}, "Hirshfeld_charge_e": 0.01}], "angles_degrees": {"C–Ir–C": [153], "C–Ir–Si": [87]}, "zero_point_energy_eV": 1.152, "atoms_Å": "Ir 0.000 0.000 0.000; Si 0.648 -1.207 -1.844; H -0.496 -1.658 -2.680; H 1.501 -0.315 -2.681; H 1.449 -2.412 -1.502; C -1.710 0.146 -0.825; O -2.747 0.071 -1.287; C 1.356 -0.936 0.955; O 2.070 -1.627 1.510"}}, {"species": "Ir(SiH3)(CO)2⁺", "spin": "doublet", "⟨S²⟩_in_ωB97M-V": 0.75, "spins_relaxed": ["doublet", "quartet"], "starts_relaxed": {"by the learned potential": 22, "by DFT": 3}, "in_ωB97X-D3(BJ)": {"parts": [{"part": "Ir", "count": 1, "Hirshfeld_charge_e": 0.34, "Hirshfeld_spin": 0.98}, {"part": "SiH3", "count": 1, "distances_Å": {"Ir–Si": 2.372}, "Hirshfeld_charge_e": 0.21, "Hirshfeld_spin": 0.0}, {"part": "CO", "count": 2, "distances_Å": {"Ir–C": 1.975}, "Hirshfeld_charge_e": 0.22, "Hirshfeld_spin": 0.01}], "angles_degrees": {"C–Ir–C": [176], "C–Ir–Si": [88]}, "zero_point_energy_eV": 1.154, "atoms_Å": "Ir 0.000 0.000 0.000; Si -0.027 0.697 -2.267; H 0.808 1.910 -2.375; H 0.560 -0.461 -2.978; H -1.431 0.943 -2.648; C 1.806 0.785 0.147; O 2.828 1.242 0.203; C -1.814 -0.731 -0.273; O -2.843 -1.134 -0.457"}}, {"species": "Ir(SiH3)(CO)2⁻", "spin": "doublet", "⟨S²⟩_in_ωB97M-V": 0.76, "starts_relaxed": {"by the learned potential": 18, "by DFT": 2}, "in_ωB97X-D3(BJ)": {"parts": [{"part": "Ir", "count": 1, "Hirshfeld_charge_e": -0.27, "Hirshfeld_spin": 0.42}, {"part": "SiH3", "count": 1, "distances_Å": {"Ir–Si": 2.305}, "Hirshfeld_charge_e": -0.29, "Hirshfeld_spin": 0.11}, {"part": "CO", "count": 2, "distances_Å": {"Ir–C": 1.883}, "Hirshfeld_charge_e": -0.22, "Hirshfeld_spin": 0.23}], "angles_degrees": {"C–Ir–C": [157], "C–Ir–Si": [93]}, "zero_point_energy_eV": 1.102, "atoms_Å": "Ir 0.000 0.000 0.000; Si 1.273 -0.558 -1.839; H 0.769 -0.104 -3.184; H 2.699 -0.075 -1.857; H 1.437 -2.048 -2.046; C -1.517 0.381 -1.049; O -2.357 0.722 -1.773; C 1.518 0.379 1.049; O 2.492 0.718 1.580"}}], "notes_on_the_results": {"doubts": ["ωB97M-V is 0.37 eV from CCSD(T) for e⁻ + Ir(SiH3)(CO)2 → Ir(SiH3)(CO)⁺ (rearranged) + CO + 2 e⁻, so the main value is unsure.", "The spin–orbit shift, which is only rough for a transition metal's ions, is 0.31 eV for e⁻ + Ir(SiH3)(CO)2 → Ir(SiH3)(CO)⁻ + CO⁺ + e⁻ (and over 0.3 eV for 1 more threshold).", "The triplet of Ir(CO)2⁺ lies too close to its singlet to be sure of its spin."]}, "run_times": ["search over shapes, conformers and spins, with the learned potential OrbMol-v2, 2 runs (7 to 9 atoms): 27 to 43 s each on 4 vCPUs (AMD EPYC).", "ωB97X-D3(BJ) relaxations of a neutral species, with its vibrations, and its single points in four functionals and with spin–orbit coupling, and its ions at that structure, its Hartree–Fock orbitals and its dipole in small fields, in PySCF (9 atoms): 785 s on 8 vCPUs (AMD EPYC).", "CCSD(T) in a quadruple-zeta basis, in PySCF, 18 runs (5 to 9 atoms): 128 to 4,928 s each on 16 vCPUs (AMD EPYC, Intel Xeon).", "search over the ions' shapes, conformers and spins, with the learned potential OrbMol-v2, 4 runs (4 to 9 atoms): 14 to 39 s each on 4 vCPUs (AMD EPYC).", "ωB97X-D3(BJ) relaxations of a cation, with its vibrations, and its single points in four functionals and with spin–orbit coupling, in PySCF (9 atoms): 970 s on 8 vCPUs (AMD EPYC).", "ωB97X-D3(BJ) relaxations of an anion, with its vibrations, and its single points in four functionals and with spin–orbit coupling, in PySCF (9 atoms): 1,107 s on 8 vCPUs (AMD EPYC).", "ωB97X-D3(BJ) relaxations of a neutral species, with its vibrations, and its single points in four functionals and with spin–orbit coupling, and its ions at that structure, its Hartree–Fock orbitals and its dipole in small fields, in PySCF, 4 runs (2 to 7 atoms): 21 to 1,279 s each on 4 vCPUs (AMD EPYC, Intel Xeon).", "ωB97X-D3(BJ) relaxations of a cation, with its vibrations, and its single points in four functionals and with spin–orbit coupling, in PySCF, 4 runs (2 to 7 atoms): 26 to 797 s each on 4 vCPUs (AMD EPYC).", "ωB97X-D3(BJ) relaxations of an anion, with its vibrations, and its single points in four functionals and with spin–orbit coupling, in PySCF, 3 runs (4 to 7 atoms): 55 to 1,176 s each on 4 vCPUs (AMD EPYC).", "CCSD(T) in a quadruple-zeta basis, in PySCF, 5 runs (2 to 4 atoms): 7 to 25 s each on 4 vCPUs (AMD EPYC).", "ωB97X-D3(BJ) relaxations of an anion, in PySCF (2 atoms): 14 s on 4 vCPUs (AMD EPYC)."]}